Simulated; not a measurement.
{"formula": "Ti2C", "space_group": "Fd-3m", "property": "Raman spectrum", "method": {"name": "harmonic modes at Γ, from force constants by perturbation theory in r²SCAN", "program": "The DFT code, with our own scripts for the modes and their symmetries", "known_error": "In our tests on 8 metals, half of 23 measured Raman lines were met within 2.1%, but three were 13 to 15% off."}, "notes": ["The lines' areas aren't calculated.", "The k-points can move a metal's low modes far: in our tests a denser mesh raised one by half in one metal, and made a large imaginary one real in another."], "caution": "Some of these results are doubtful; see the notes after them.", "structure": {"origin_choice": 2, "cell": {"a": 8.621}, "sites": [["Ti", "32e", 0.2437, 0.2437, 0.2437], ["C", "16c", 0, 0, 0]], "relaxed_in": "r²SCAN", "starting_structure": "a calculated one from the Materials Project"}, "values": {"lines_allowed_by_symmetry": 4, "strongest_line_cm-1": null, "strongest_line_percent_of_area": null, "strongest_line_efficiency_1e-9_per_cm_per_sr": null, "total_efficiency_1e-9_per_cm_per_sr": null, "lines": [{"frequency_cm-1": 247, "symmetry": "T2g", "kinetic_energy_and_motion": "Ti 100%"}, {"frequency_cm-1": 266, "symmetry": "Eg", "kinetic_energy_and_motion": "Ti 100%"}, {"frequency_cm-1": 344, "symmetry": "T2g", "kinetic_energy_and_motion": "Ti 100%"}, {"frequency_cm-1": 369, "symmetry": "A1g", "kinetic_energy_and_motion": "Ti 100%"}], "optical_modes_by_where_symmetry_allows_them": {"Raman": "A1g + Eg + 2T2g", "infrared": "3T1u", "neither Raman nor infrared": "2A2u + 2Eu + T1g + 2T2u"}}, "ground_state": {"method": "r²SCAN", "program": "dft", "energy_above_hull_meV_per_atom": 5, "magnetic_order": "none"}, "notes_on_the_results": {"notes": ["In r²SCAN the crystal has no gap, so any laser would be in resonance.", "A separate calculation of its harmonic spectrum, by frozen waves, found no imaginary mode at its own wavevectors."]}, "run_times": {"this_property": ["r²SCAN DFPT Γ-point phonons with their ground state (12 atoms, 8×8×8 k-mesh): 4.1 min on 16 vCPUs (Intel Xeon)."]}}